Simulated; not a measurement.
{"property": "energy of a planar fault", "host": "CdTe", "host_structure": "zinc-blende", "fault": "antiphase boundary on (1 1 0)", "condition": "−2% of biaxial strain", "series": ["The antiphase boundary on (1 1 0) in zinc-blende CdTe, by biaxial strain"], "definition": "The energy is the excess over the perfect crystal, for each unit of the fault's area. The two elements change places across the boundary, so that as built like atoms bond, as many of each. As it relaxed, its two sides moved 1.0 Å sideways from the ideal structure's. The strain lies in the fault's plane, and the crystal is free along the normal.", "method": "r²SCAN, with plane waves and PAW, in a periodic cell of 52 atoms with no vacuum, and two boundaries in its 62 Å. Its structure was searched for in the unstrained neutral crystal. The learned potential PET-MAD relaxed 4 shaken starts, and 4 in cells doubled in the plane. r²SCAN relaxed the ideal structure, the potential's lowest and a shake of the best, with the atoms and the cell's third vector free. No atom was added or removed. The best was then shaken and relaxed again with the biaxial strain, so a quite different form that this favours would be missed. The plane waves faded out smoothly about a cutoff of 390 eV, with Gaussian smearing of 0.01 eV, and energies are taken to zero width. It was relaxed on 6×4×1 k-points, and its energy is on 10×7×1. The DFT code's search for lower electronic states ran on each final structure, and included magnetic ones. HSE06, PBEsol and LDA repeated it as single points on r²SCAN's structures, at 300, 300 and 300 eV. The structures were scaled by 0.990 for PBEsol and 0.977 for LDA, which brings the pure host to that functional's own volume. HSE06 took the coarser mesh, and its energies add r²SCAN's change from that to the finer one. TASK gave band edges alone. There is no spin–orbit coupling, and no vibration or temperature. Neighbours are listed out to 3.46 Å, or to 1.22 times the nearest one's distance if that is more.", "known_errors": "Boundaries of this sort haven't been checked against measurements. Cells half as long again moved 14 faults' energies by 1.2 mJ/m² (0.5%) on average, and at most by 9 (2.5%). A search with about three times the starts changed none of 19 boundaries drawn at random. The effect of strain or of carriers hasn't been checked against measurements.", "fault_energy_mJ_per_m2": {"r2SCAN": 1021, "HSE06": 1051, "PBEsol": 929, "LDA": 959}, "agreement": "The methods agree on the sign. They span 122, or 12% of their mean size.", "band_edges": {"about": "These are one-electron levels of the repeated cell, with no exciton. Each shift is from the perfect crystal's edge, aligned by the atoms' potentials midway between faults, and a narrowing over the gap means that the bands overlap. r²SCAN looked for the edges at the crystal's valleys and along lines of the plane's zone, and the other functionals took its best k-points, which are in the cell's first two reciprocal vectors. A share is a level's within 4 Å of a fault's middle, where 31% of the atoms lie. A level that the fault binds weakly or repels depends on the faults' spacing. A shift away from the gap comes from the repetition, and a lone fault has none. Against 12 measured falls of an exciton's energy at stacking faults, HSE06's narrowing had a median error of 23% (0.03 eV). It was within 15% for six of seven faults in 4H-SiC and 78% too large for the (4,1) fault, and 31 to 52% too small in GaN, ZnO and GaAs. Other boundaries' levels weren't checked. Cells half as long again moved five narrowings by 0.02 eV (14%) on average, and more than doubled 3C-SiC's, which is polar.", "HSE06": {"perfect_gap_eV": 1.485, "narrowing_eV": 0.576, "last_filled_level": {"shift_eV": 0.333, "share_near_a_fault": 0.75, "k_in_the_plane": [0.1, 0.0]}, "first_empty_level": {"shift_eV": -0.243, "share_near_a_fault": 0.5, "k_in_the_plane": [0.0, 0.0]}}, "r2SCAN": {"perfect_gap_eV": 1.143, "narrowing_eV": 0.57, "last_filled_level": {"shift_eV": 0.297, "share_near_a_fault": 0.74, "k_in_the_plane": [0.1, 0.0]}, "first_empty_level": {"shift_eV": -0.273, "share_near_a_fault": 0.53, "k_in_the_plane": [0.0, 0.0]}}, "TASK": {"perfect_gap_eV": 1.95, "narrowing_eV": 0.922, "last_filled_level": {"shift_eV": 0.416, "share_near_a_fault": 0.78, "k_in_the_plane": [0.1, 0.0]}, "first_empty_level": {"shift_eV": -0.506, "share_near_a_fault": 0.71, "k_in_the_plane": [0.0, 0.0]}}, "agreement_on_the_narrowing": "The methods agree on the sign. They span 0.352, or 51% of their mean size."}, "at_the_fault_r2SCAN": {"energy_for_each_cell_of_the_plane_meV": 1861.3, "area_of_that_cell_ang2": 29.2, "on_the_coarser_mesh_mJ_per_m2": 1021, "expansion_along_the_normal_ang": 0.118, "nearest_inequivalent_atoms": [{"element": "Te", "height_ang": -3.66, "neighbours_ang": "2 Cd at 2.799, 1 Cd at 2.816, 1 Cd at 2.879", "bader_charge_e": -0.62}, {"element": "Cd", "height_ang": -3.56, "neighbours_ang": "2 Te at 2.799, 1 Te at 2.856, 1 Te at 2.927", "bader_charge_e": 0.61}, {"element": "Te", "height_ang": -1.29, "neighbours_ang": "1 Te at 2.794, 2 Cd at 2.925, 1 Cd at 2.934", "bader_charge_e": -0.33}, {"element": "Cd", "height_ang": -1.01, "neighbours_ang": "1 Cd at 2.638, 1 Te at 2.878, 2 Te at 2.930", "bader_charge_e": 0.34}, {"element": "Cd", "height_ang": -1.0, "neighbours_ang": "1 Cd at 2.637, 1 Te at 2.879, 1 Te at 2.924, 1 Te at 2.934", "bader_charge_e": 0.34}]}, "perfect_crystal_r2SCAN": {"space_group": "F-43m (216)", "unstrained_cell_to_which_the_indices_refer": {"a_ang": 6.558, "b_ang": 6.558, "c_ang": 6.558, "alpha": 90.0, "beta": 90.0, "gamma": 90.0}, "bulk_modulus_at_fixed_shape_and_sites_GPa": 40, "unstrained_gap_eV": 1.17, "stress_xx_yy_zz_GPa_tension_positive": [-1.5, -1.1, 0.0], "atoms": [{"element": "Cd", "neighbours_ang": "2 Te at 2.814, 2 Te at 2.828", "bader_charge_e": 0.61}, {"element": "Te", "neighbours_ang": "2 Cd at 2.814, 2 Cd at 2.828", "bader_charge_e": -0.61}]}, "structure_r2SCAN": {"space_group": "P-1 (2)", "cell_ang": [[4.544, 0.0, 0.0], [0.0, 6.426, 0.0], [-0.019, 0.001, 61.689]], "atoms_ang": ["Cd 2.285 3.655 1.075", "Te 0.013 5.316 1.056", "Cd 0.013 0.452 3.406", "Te 2.285 2.112 3.447", "Cd 2.286 3.652 5.834", "Te 0.014 5.313 5.759", "Cd 0.011 0.452 8.094", "Te 2.284 2.113 8.211", "Cd 2.294 3.729 10.565", "Te 0.020 5.361 10.467", "Cd -0.021 0.051 13.119", "Te 2.258 1.877 12.831", "Te 2.294 2.941 15.415", "Cd 0.029 4.767 15.126", "Te -0.011 -0.542 17.779", "Cd 2.259 1.089 17.681", "Te 2.269 2.705 20.035", "Cd -0.003 4.367 20.151", "Te -0.005 -0.494 22.487", "Cd 2.267 1.166 22.412", "Te 2.267 2.706 24.798", "Cd -0.005 4.366 24.840", "Te -0.005 -0.498 27.189", "Cd 2.267 1.163 27.171", "Te 2.267 2.708 29.545", "Cd -0.005 4.368 29.545", "Te -0.005 -0.498 31.900", "Cd 2.267 1.164 31.920", "Te 2.267 2.706 34.292", "Cd -0.005 4.366 34.249", "Te -0.005 -0.494 36.603", "Cd 2.267 1.167 36.679", "Te 2.267 2.705 39.056", "Cd -0.005 4.366 38.937", "Te -0.006 -0.542 41.310", "Cd 2.266 1.089 41.412", "Te 2.268 2.941 43.676", "Cd -0.004 4.769 43.962", "Cd -0.006 0.051 45.972", "Te 2.266 1.878 46.259", "Cd 2.268 3.730 48.523", "Te -0.005 5.361 48.625", "Cd -0.005 0.453 50.997", "Te 2.267 2.114 50.879", "Cd 2.267 3.653 53.255", "Te -0.006 5.313 53.332", "Cd -0.006 0.453 55.685", "Te 2.266 2.113 55.642", "Cd 2.266 3.656 58.015", "Te -0.006 5.317 58.034", "Cd -0.006 0.451 60.390", "Te 2.266 2.111 60.389"]}, "notes_on_the_results": {"doubts": ["This boundary is only metastable. In the neutral, unstrained crystal its r²SCAN energy exceeds that of two free faces on its plane."]}, "run_times": ["r²SCAN relaxation of the perfect crystal, in the DFT code (2 atoms): 9 s on 8 vCPUs (AMD EPYC).", "a search of a boundary's structures on the learned potential PET-MAD (52 atoms): 56 s on 16 vCPUs (AMD EPYC).", "r²SCAN relaxation of a fault, with single points of it and of the perfect crystal, in the DFT code (52 atoms): 870 s on 16 vCPUs (AMD EPYC).", "r²SCAN relaxation of a fault under its strain or carriers, with single points of it and of the perfect crystal, in the DFT code (52 atoms): 730 s on 16 vCPUs (AMD EPYC).", "HSE06 single points on r²SCAN's structures, in the DFT code (52 atoms): 2,001 s on 16 vCPUs (Intel Xeon).", "PBEsol search for the perfect crystal's volume, in the DFT code (2 atoms): 4 s on 8 vCPUs (AMD EPYC).", "PBEsol single points on r²SCAN's structures, in the DFT code (52 atoms): 330 s on 16 vCPUs (AMD EPYC).", "LDA search for the perfect crystal's volume, in the DFT code (2 atoms): 3 s on 8 vCPUs (AMD EPYC).", "LDA single points on r²SCAN's structures, in the DFT code (52 atoms): 280 s on 16 vCPUs (Intel Xeon).", "TASK single points on r²SCAN's structures, in the DFT code (52 atoms): 560 s on 32 vCPUs (Intel Xeon)."]}